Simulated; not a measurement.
{"formula": "CuZnAl", "space_group": "P2_1/m", "property": "Bader charges", "method": {"name": "r²SCAN, with Bader's analysis of the density", "program": "our DFT code", "known_error": "In our tests on over 100 crystals, our DFT code's and VASP's mean charges of an element differed by 0.01 e in the median, and by about 0.3 e at most, in perchlorates, where our DFT code's match a calculation with all the electrons."}, "notes": ["A Bader charge is not an oxidation state: in a salt it's usually smaller, and in an alloy it also counts how the atoms share the space.", "Our own script averages the atoms' charges, and gives any maximum of the density on a bond between two like atoms of a non-metal or metalloid to those atoms.", "Electrons between the atoms, as in an electride, count as an atom's unless the density has a maximum there."], "values": {"mean_charges_e": {"Cu": -0.76, "Zn": -0.34, "Al": 1.1}, "mean_basin_volumes_Å3": {"Cu": 15.5, "Zn": 14.7, "Al": 9.9}}, "structure": {"cell": {"a": 4.525, "b": 4.522, "c": 4.526, "beta": 119.68}, "sites": [["Cu", "2e", 0.0144, 0.25, 0.3356], ["Zn", "2e", 0.3414, 0.25, 0.994], ["Al", "2e", 0.6872, 0.25, 0.6698]], "relaxed_in": "r²SCAN", "starting_structure": "a calculated one from the Alexandria database"}, "ground_state": {"method": "r²SCAN", "program": "our DFT code", "energy_above_hull_meV_per_atom": 68, "magnetic_order": "none"}, "run_times": {"this_property": ["Our DFT code, r²SCAN single point with Bader charges (6 atoms, 1,188 k-points): 16 s on 4 vCPUs (AMD EPYC)."]}}